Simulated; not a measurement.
{"formula": "Ag3InAl2Se6", "space_group": "I-4", "property": "surface energy and band edges", "of": {"face": "(1 0 3)", "terminations": ["2 Se, with Se at 0.16 Å and 3 Al at 0.61 Å beneath it as cut", "3 Ag, with 2 Se at 0.54 Å beneath it as cut"]}, "method": {"name": "r²SCAN+rVV10 on a slab, with HSE06 for the band edges that are marked so", "program": "dft", "known_error": "In our tests on ten faces, ionisation energies were on average 0.4 eV off in HSE06 and 0.8 in r²SCAN, and up to 1.1 and 1.7 too low (MgO), and seven faces' affinities 0.3 and 0.4 eV off on average, and up to 0.9 and 1.2; the surface energy is untested."}, "notes": ["The cut breaks 7.8 Ag–Se (2.63 to 2.66 Å) and 2.6 Al–Se (2.39 to 2.40 Å) bonds per nm², for the two new faces together.", "The slab's two sides differ, so its energy and stress are their means, and any pair of numbers is in the order of the terminations.", "The slab is bare and stoichiometric. A learned potential (PET-OMat) chose its cut and starting positions, from which r²SCAN+rVV10 relaxed it, with its middle held. A reconstruction may have been missed.", "The remaining notes are on the crystal's structure and ground state.", "r²SCAN+rVV10 puts Cu's and Ag's filled d levels too high, so such a compound's gap is typically 0.6 to 1.1 eV too narrow, and can close."], "caution": "Some of these results are doubtful; see the notes after them.", "values": {"mean_surface_energy_J_per_m2": 0.52, "ionisation_energy_eV": [5.96, 5.73], "electron_affinity_eV": [4.72, 4.49], "ionisation_energy_hse06_eV": [6.32, 6.06], "electron_affinity_hse06_eV": [4.51, 4.25], "mean_tensile_surface_stress_averaged_over_directions_N_per_m": 0.1, "outer_atoms_move_out_from_slab_middle_A": [{"Se": -0.13}, {"Ag": -0.94}]}, "structure": {"cell": {"a": 6.024, "c": 33.53}, "sites": [["Ag", "2a", 0, 0, 0], ["Ag", "2c", 0, 0.5, 0.25], ["Ag", "4e", 0, 0, 0.3365], ["Ag", "4f", 0, 0.5, 0.5792], ["In", "4e", 0, 0, 0.166], ["Al", "2b", 0, 0, 0.5], ["Al", "2d", 0, 0.5, 0.75], ["Al", "4f", 0, 0.5, 0.0804], ["Se", "8g", 0.2134, 0.2517, 0.4601], ["Se", "8g", 0.2269, 0.2609, 0.12], ["Se", "8g", 0.2319, 0.2677, 0.7902]], "relaxed_in": "r²SCAN+rVV10", "starting_structure": "a guess, made by putting other elements into another crystal's structure, and relaxing or resizing it with learned potentials", "slab": {"atoms": 72, "thickness_A": 15.9, "surface_cell": {"a": 6.02, "b": 19.28, "gamma": 99.0}}}, "ground_state": {"method": "r²SCAN+rVV10", "program": "dft", "energy_above_hull_meV_per_atom": 1, "magnetic_order": "none"}, "notes_on_the_results": {"notes": ["Relaxing forms new Ag–Ag bonds of 2.85 Å.", "It moves Ag atoms by up to 1.1 Å, so the values are of a face that has rearranged, and may no longer end as it was cut.", "Another cut of this face gives 0.49 J/m², as the mean of its two sides."]}, "run_times": {"this_property": ["The learned potential PET-OMat, first guess at the structure, which DFT may not use (24 atoms): 9 s on 4 vCPUs (AMD EPYC).", "The learned potential PET-OMat, screening and relaxations of candidate slabs, 4 runs: from 84 s (at most 128 atoms, 1 face) to 13 min (at most 128 atoms, 13 faces) on 16 vCPUs, summing to 19 min.", "r²SCAN+rVV10 single point, 21 runs: from 20 s (72 atoms, 2 k-points, cell with vacuum) to 4.4 min (120 atoms, 6 k-points, cell with vacuum) on 16 vCPUs, summing to 32 min.", "r²SCAN+rVV10 single point, 2 runs (24 atoms): 93 s (24 k-points) and 2.2 min (36 k-points) on 4 vCPUs (Intel Xeon).", "r²SCAN+rVV10 relaxation in a fixed cell, 10 runs (cell with vacuum): from 60 s (48 atoms, 3 k-points, 5 steps) to 4.5 min (120 atoms, 3 k-points, 7 steps) on 16 vCPUs, summing to 25 min.", "r²SCAN+rVV10 single point with band energies, 5 runs (cell with vacuum): from 3.9 min (72 atoms, 8 k-points, bands at 11 k-points) to 9.4 min (120 atoms, 6 k-points, bands at 17 k-points) on 16 vCPUs (Intel Xeon), summing to 35 min.", "r²SCAN+rVV10 single point with band energies (24 atoms, 25 k-points, bands at 1 k-point): 54 s on 4 vCPUs (Intel Xeon).", "HSE06 single point with band energies (24 atoms, 25 k-points, bands at 1 k-point): 1.7 min on 32 vCPUs (Intel Xeon).", "HSE06 single point, 5 runs (2 k-points, cell with vacuum): from 2.3 min (72 atoms) to 4.9 min (48 atoms) on 16 vCPUs, summing to 18 min.", "Together these used 36 vCPU-hours.", "These runs were for 5 cuts of its faces together."]}}